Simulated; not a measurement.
{"formula": "RbAgRuF6", "space_group": "P312", "property": "effective masses", "method": {"name": "r²SCAN without spin–orbit coupling or phonons, as the bare bands' conductivity masses, averaged over each edge's carriers at 300 K", "program": "The DFT code and BoltzTraP2 26.3.1"}, "notes": ["A carrier's mass is the harmonic mean over directions.", "The distance to the next band is the least at one k-point, among the states within 0.1 eV of the edge.", "A density-of-states mass is that of one band with both spins which would hold as many carriers.", "The moments are held in their order, which a real crystal may have lost at 300 K. Another order, even of nearly the same energy, can halve or double a heavy mass.", "Values are capped at 50 mₑ. A heavier mass is only rough, and the interpolation's noise can make it far too light.", "Coordinates of k are in the reciprocal axes of the conventional cell.", "The remaining notes are on the crystal's structure and ground state.", "r²SCAN can choose the wrong magnetic order, or give one to a crystal that really has none."], "caution": "Some of these results are doubtful; see the notes after them.", "structure": {"cell": {"a": 6.038, "c": 5.45}, "sites": [["Rb", "1a", 0, 0, 0], ["Ag", "1d", "1/3", "2/3", 0.5], ["Ru", "1f", "2/3", "1/3", 0.5], ["F", "6l", 0.4031, 0.0615, 0.6933]], "relaxed_in": "r²SCAN", "starting_structure": "a calculated one from the Alexandria database"}, "values": {"electron_mass_mₑ": 33, "electron_masses_by_direction_mₑ": {"in the ab plane": 26, "along c": "over 50"}, "electron_density_of_states_mass_mₑ": 14, "effective_density_of_conduction_states_at_300_K_per_cm3": 1.3e+21, "conduction_bottom_at": "near k = (0.33, 0.33, 0.42)", "distance_to_the_next_conduction_band_of_its_spin_eV": 0.0, "distance_to_the_conduction_bottom_of_the_other_spin_eV": 1.81, "hole_mass_mₑ": 19, "hole_masses_by_direction_mₑ": {"in the ab plane": 15, "along c": 42}, "hole_density_of_states_mass_mₑ": 12, "effective_density_of_valence_states_at_300_K_per_cm3": 1e+21, "valence_top_at": "near k = (0.33, 0.33, 0.42)", "distance_to_the_next_valence_band_of_its_spin_eV": 1.06, "distance_to_the_valence_top_of_the_other_spin_eV": 0.69}, "ground_state": {"method": "r²SCAN", "program": "dft", "energy_above_hull_meV_per_atom": 33, "magnetic_order": "ferromagnetic", "kind_of_order_is_decided_in_this_method": false}, "notes_on_the_results": {"notes": ["Electrons, whose edge lies at a point near k = (0.33, 0.33, 0.42): 26.3 mₑ in the ab plane and 65 along c, with a harmonic mean of 32.9. Their density-of-states mass, that of one band with both spins which would hold as many carriers as all their valleys do, is 13.9 mₑ. At the edge's own wavevector, the next band of its spin lies 0.09 eV higher. Among the states within 0.1 eV of the edge, that vertical distance falls to zero. The other spin's edge lies about 1.81 eV higher.", "The gap of these bands, 0.58 eV, is well under HSE06's, 2.39, so their edges may be other states than the real ones, or have other shapes.", "The remaining notes are on the crystal's structure and ground state.", "The magnetic order is undecided, since the lowest states are too close to rank with confidence.", "Without a U, the gap in r²SCAN of a compound with moments on an open d shell can be several times too narrow.", "The ground state leaves out spin–orbit coupling, which is strong on Ru, and can change or remove the moments, and with them the order and any gap."], "on_the_method": {"known_error": "We have no test on magnets or on bands as narrow as its electrons' and holes', whose masses depend strongly on the functional, and whose real carriers often hop as small polarons."}}, "run_times": {"this_property": ["r²SCAN single point with band energies, 4 runs (9 atoms, 288 k-points, spin-polarised): from 15 s (bands at 35 k-points) to 64 s (bands at 320 k-points) on 16 vCPUs (Intel Xeon), summing to 2.7 min.", "r²SCAN single point with band energies (9 atoms, 288 k-points, bands at 1 k-point, spin-polarised): 39 s on 4 vCPUs (Intel Xeon).", "BoltzTraP2, band interpolation and Boltzmann transport (9 atoms, 3 bands, 59 irreducible k-points): 2 s on 4 vCPUs (AMD EPYC).", "Together these used 46 vCPU-minutes."]}}